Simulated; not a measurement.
{"formula": "Ca2Sb", "space_group": "P4/nmm", "property": "optical response and colour of a metal", "method": {"name": "r²SCAN+rVV10", "program": "dft", "known_error": "In our tests on 21 metals, its reflectance near 633 nm missed the measured one by 4 percentage points in the median, but by 19 to 28 in copper, TiN and AuAl₂, and in an earlier test by 38 in VN."}, "notes": ["The spectrum is that of independent particles, without local fields or spin–orbit coupling. The free electrons' damping isn't calculated, but taken as 0.1 eV. The transitions between bands are smeared by 0.1 eV, and their lifetimes, which would smooth peaks and dips, are left out.", "A reflectance is a flat surface's at normal incidence, and the colour is that of its mirror reflection in daylight. They and ε are means over polarisations. The film is free-standing and has that mean ε, and the sunlight is AM1.5G. The sphere is far smaller than the wavelength, and a value for a range is a mean over photon energy.", "These are the figures of the magnetic order that is given, and can change much with that order. The plasma energy and colour can be far off if the moments are false.", "The lowest plasmon is taken as the first energy at which ε₁ rises through zero with an ε₂ under 2, or under 5 if that zero is sharp. The strongest peak of energy loss can lie far higher. Over 8 eV ε₁ often grazes zero, so the plasmon can be many eV wide, and another zero could have counted. Its energy hasn't been tested against measurement."], "caution": "The crystal's structure or ground state is in some doubt; see the notes after the results.", "structure": {"origin_choice": 2, "cell": {"a": 4.676, "c": 8.452}, "sites": [["Ca", "2a", 0.75, 0.25, 0], ["Ca", "2c", 0.25, 0.25, 0.354], ["Sb", "2c", 0.25, 0.25, 0.7303]], "relaxed_in": "r²SCAN+rVV10", "starting_structure": "a calculated one from the Alexandria database"}, "values": {"unscreened_plasma_energy_of_free_electrons_eV": 1.28, "least_unscreened_plasma_energy_over_polarisations_eV": 1.16, "polarisation_of_plasmon_and_onset": "along c", "lowest_plasmon_eV": 12.76, "interband_onset_eV": 0.9, "reflectance_percent": {"450 nm": 36, "550 nm": 33, "633 nm": 31, "650 nm": 30}, "permittivity_at_633_nm": {"ε1": 10, "ε2": 5.1}, "interband_ε2": {"0.5 eV": 0.39, "0.75 eV": 1.3, "1 eV": 3.6, "1.25 eV": 6.2, "1.5 eV": 4.7, "2 eV": 5.3, "3 eV": 14, "5 eV": 5.3}, "colour_CIELAB": {"L*": 64, "a*": 2, "b*": -4, "C*": 5}, "sunlight_absorbed_by_an_opaque_piece_percent": 68, "daylight_through_a_10_nm_film_percent": 48, "width_of_hyperbolic_range_eV": 0.0, "absorption_of_a_small_sphere_in_water_um2_per_um3": {"400 to 700 nm": 7.3, "700 to 1350 nm": 3.3}, "mean_interband_ε2_from_800_to_2500_nm": 3.5}, "ground_state": {"method": "r²SCAN+rVV10", "program": "dft", "energy_above_hull_meV_per_atom": 57, "magnetic_order": "ferromagnetic", "kind_of_order_is_decided_in_this_method": false}, "notes_on_the_results": {"notes": ["The free electrons' plasma energy is 1.28 eV (1.2 across c and 1.5 along c). The plasmon is given for light polarised along c, where the crystal conducts best. That polarisation's ε₁ first rises through zero at 0.42 eV, but with an ε₂ of 3.0 that is too damped to count as a plasmon. With such a loss a zero counts only if its width is under a fifth of its energy, and this one's width is 0.11 eV, which depends on the assumed damping. The lowest zero that is sharp, or has little loss, is the plasmon at 12.76 eV.", "Up to 8 eV, the mean ε₂ of the transitions between bands has local peaks of 6.3 at 1.2 eV, 16 at 3.2 eV and 6.5 at 5.7 eV. For light polarised along c, the ε₂ of the transitions between bands first reaches 1 at 0.90 eV. A clear window, in which it stays under 1 just above the plasmon, is looked for only where the plasmon lies under 5 eV.", "At 633 nm, depending on the polarisation, it reflects 32% across c and 29% along c, a contrast of 2 points by the unrounded values.", "The absorption of a small sphere of it in water has no strong, clear peak between 0.5 and 5 eV, but rises to 81 μm² per μm³ by 5 eV. The sphere's plasmon needs ε₁ near −3.5 and a small ε₂.", "From 5.17 eV to 6.35 eV, ε₁ is negative for one polarisation and positive for another, and that is the widest of several such stretches. But to count as hyperbolic it has to be larger in size than ε₂ in both, and no such range is 0.05 eV wide. Within that stretch it comes nearest at 5.76 eV, where ε is −2.5 + 6.8i across c and 2.0 + 5.5i along c.", "The remaining notes are on the crystal's structure and ground state.", "The crystal lies 57 meV per atom above another structure of this formula, one from the Materials Project in space group I4/mmm.", "The magnetic order is undecided, since the lowest states are too close to rank with confidence. DFT often gives a metal weak moments that the real one lacks, so this one's may not be real."]}, "run_times": {"this_property": ["r²SCAN+rVV10 single point with independent-particle optics (6 atoms, 512 k-points, 109 bands, k·p interpolation between the k-points, spin-polarised): 3.0 min on 4 vCPUs (Intel Xeon)."]}}